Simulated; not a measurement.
{"formula": "RbInSnCl4", "space_group": "I4mm", "property": "effective masses", "method": {"name": "r²SCAN+rVV10 without spin–orbit coupling or phonons, as the bare bands' conductivity masses, averaged over each edge's carriers at 300 K", "program": "The DFT code and BoltzTraP2 26.3.1", "known_error": "In our tests against HSE06 with spin–orbit coupling, r²SCAN's mean masses were 8% off for the electrons of 12 semiconductors and 13% off for the holes of nine, which were mostly too light."}, "notes": ["A carrier's mass is the harmonic mean over directions.", "The distance to the next band is the least at one k-point, among the states within 0.1 eV of the edge.", "Spin–orbit coupling on its heavy atoms can change the masses markedly.", "Values are capped at 50 mₑ. A heavier mass is only rough, and the interpolation's noise can make it far too light.", "Coordinates of k are in the reciprocal axes of the conventional cell.", "The remaining notes are on the crystal's structure and ground state.", "The gap of a halide in r²SCAN+rVV10 is typically 25 to 35% too narrow, by our tests.", "With spin–orbit coupling a gap in r²SCAN+rVV10 is usually too narrow, so it needn't be nearer the real one than the gap without."], "values": {"electron_mass_mₑ": 0.36, "electron_masses_by_direction_mₑ": {"in the ab plane": 0.24, "along c": "over 50"}, "electron_density_of_states_mass_mₑ": 2.1, "effective_density_of_conduction_states_at_300_K_per_cm3": 7.8e+19, "conduction_bottom_at": "zone-boundary point k = (0.5, 0.5, 0)", "distance_to_the_next_conduction_band_eV": 0.0, "hole_mass_mₑ": 0.21, "hole_masses_by_direction_mₑ": {"in the ab plane": 0.14, "along c": "over 50"}, "hole_density_of_states_mass_mₑ": 0.77, "effective_density_of_valence_states_at_300_K_per_cm3": 1.7e+19, "valence_top_at": "zone-boundary point k = (0.5, 0.5, 0.5)", "distance_to_the_next_valence_band_eV": 2.21}, "structure": {"cell": {"a": 5.479, "c": 16.028}, "sites": [["Rb", "2a", 0, 0, 0], ["In", "2a", 0, 0, 0.2797], ["Sn", "2a", 0, 0, 0.637], ["Cl", "2a", 0, 0, 0.4466], ["Cl", "2a", 0, 0, 0.8009], ["Cl", "4b", 0, 0.5, 0.1288]], "relaxed_in": "r²SCAN+rVV10", "starting_structure": "a calculated one from the Alexandria database"}, "ground_state": {"method": "r²SCAN+rVV10", "program": "dft", "energy_above_hull_meV_per_atom": 141, "magnetic_order": "none"}, "notes_on_the_results": {"notes": ["The conduction band comes within 0.02 eV of its bottom at the zone-boundary point k = (0.5, 0.5, 0.5) too.", "Electrons, whose edge lies at the zone-boundary point k = (0.5, 0.5, 0): 0.24 mₑ in the ab plane and over 71 along c, with a harmonic mean of 0.36. Their band comes within 0.02 eV of that edge at the zone-boundary point k = (0.5, 0.5, 0.5), where the gap counts as direct. Their density-of-states mass, with all bands and valleys, is 2.13 mₑ. At the edge's own wavevector, the next band lies 0.01 eV higher. Among the states within 0.1 eV of the edge, that vertical distance falls to zero.", "Holes, whose edge lies at the zone-boundary point k = (0.5, 0.5, 0.5): 0.14 mₑ in the ab plane and 360 along c, with a harmonic mean of 0.21. Their density-of-states mass, with all bands and valleys, is 0.77 mₑ. At the edge's own wavevector, the next band lies 2.31 eV lower. Among the states within 0.1 eV of the edge, that vertical distance falls to about 2.21 eV."]}, "run_times": {"this_property": ["r²SCAN+rVV10 single point with band energies, 2 runs (7 atoms, 36 k-points): 5 s (bands at 1 k-point) and 8 s (bands at 30 k-points) on 4 vCPUs (Intel Xeon).", "r²SCAN+rVV10 single point with band energies, 5 runs (7 atoms, 36 k-points): from 8 s (bands at 144 k-points) to 12 s (bands at 320 k-points) on 16 vCPUs (Intel Xeon), summing to 49 s.", "BoltzTraP2, band interpolation and Boltzmann transport (7 atoms, 3 bands, 662 irreducible k-points): 12 s on 4 vCPUs (Intel Xeon).", "Together these used 15 vCPU-minutes."]}}